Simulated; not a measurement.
{"formula": "Nb2Pd3Se8", "space_group": "Pbam", "property": "point defect", "of": {"defect": "N on Se's site", "site": ["Se", "4g", 0.0316, 0.8427, 0]}, "method": {"name": "HSE06 supercell at one k-point, with the atoms held where r²SCAN left them after a search in PBEsol, and corrected for its size", "program": "VASP 6.6.1, with our DFT code for the band gap and the permittivities, and pydefect 0.10.1 for the correction"}, "notes": ["Only the nearest neighbours are listed, so longer bonds may be left out."], "structure": {"cell": {"a": 11.029, "b": 15.384, "c": 3.592}, "sites": [["Pd", "2a", 0, 0, 0], ["Pd", "4g", 0.1398, 0.2776, 0], ["Nb", "4h", 0.2, 0.8776, 0.5], ["Se", "4g", 0.0316, 0.8427, 0], ["Se", "4g", 0.2227, 0.0011, 0], ["Se", "4h", 0.0672, 0.3756, 0.5], ["Se", "4h", 0.2341, 0.7131, 0.5]], "relaxed_in": "r²SCAN", "starting_structure": "a calculated one from the Materials Project"}, "values": {"host_band_gap_eV": 1.01, "stable_charges": [1, -1], "transition_levels": [{"charges": "+1/-1", "above_valence_band_eV": 0.42, "below_conduction_band_eV": 0.58}]}, "ground_state": {"method": "r²SCAN", "program": "our DFT code", "energy_above_hull_meV_per_atom": 0, "magnetic_order": "none"}, "notes_on_the_results": {"notes": ["Charges from +1 to −1 were calculated, in a supercell of 78 atoms whose images lie 10.8 Å apart. There, at one mean-value k-point, away from Γ, VASP relaxed twelve defect structures with PBEsol, and then, with r²SCAN, the best at each charge that the defect held. A relaxation stops, often at its first step in the second functional, once it is predicted to gain under 4 meV more in the first or 8 meV in the second, and that gain is counted. One that runs out of steps may have up to 50 meV left. The size correction (after Kumagai and Oba) uses a static permittivity of 12.9 to 19.2 by axis. Of three sites it is on the one that is lowest at a charge of −1, by 0.20 and 0.22 eV in PBEsol. Its other charges were started only there, and on another site its levels may differ. Of the four sites that Se has, only three were calculated.", "VASP then ran HSE06 on two of the defect's structures and on the perfect cell, with the atoms held. Those are the states that were stable in r²SCAN or might become so, and the hybrid hasn't tested any other charge. The valence-band top is the perfect cell's highest level, moved by r²SCAN's step from its k-point to the true top, and the gap of 1.0 eV is HSE06's by our DFT code.", "As the Fermi level rises through the gap, the defect's charge goes from +1 to −1. (+1/−1) lies 0.42 eV above the valence-band top and 0.58 eV below the conduction-band bottom. It takes more than one electron at once (negative U), and there the charge 0 lies 0.36 eV higher by a hydrogen-like estimate.", "Counting from the valence-band top, the study from r²SCAN's energies, in the same gap, has (+1/−1) at 0.36 eV.", "At a charge of −1, it has 2 Nb at 2.00 Å and 1 Pd at 2.12 Å, where Se had 2 Pd at 2.44 to 2.65 Å and 2 Nb at 2.64 Å (of which 1 Pd is now 3.38 Å away), and lies 0.7 Å off the site. At a charge of +1, it has 1 Se at 2.05 Å, 2 Nb at 2.06 Å and 1 Pd at 2.16 Å, where Se had 2 Pd at 2.44 to 2.65 Å and 2 Nb at 2.64 Å (of which 1 Pd is now 4.05 Å away), and lies 1.3 Å off the site.", "The remaining notes are on the crystal's structure and ground state.", "At its size, the gap in r²SCAN is typically 20 to 40% too narrow, by our tests, and can be under half the real one."], "on_the_method": {"known_error": "Only two deep acceptors' levels were checked, which were 0.06 and 0.13 eV deeper than measured."}}, "run_times": {"this_property": ["Our DFT code, r²SCAN single point (26 atoms, 20 k-points): 37 s on 4 vCPUs (Intel Xeon).", "Our DFT code, HSE06 single point with band energies (26 atoms, 24 k-points, bands at 4 k-points): 7.4 min on 32 vCPUs (Intel Xeon).", "Our DFT code, HSE06 single point (26 atoms, 24 k-points): 7.0 min on 32 vCPUs (Intel Xeon).", "Our DFT code, r²SCAN single point with band energies (26 atoms, 32 k-points, bands at 4 k-points): 84 s on 4 vCPUs (Intel Xeon).", "Our DFT code, r²SCAN DFPT Γ-point phonons, permittivity and Born charges with their ground state (26 atoms, 72 k-points, further k-points of its own for the field's response): 11 min on 16 vCPUs (Intel Xeon).", "pydefect, finite-size charge corrections, 13 runs: 2 to 3 s each on 4 vCPUs, summing to 27 s.", "Its runs, timed or not, include those on the perfect crystal, and the semilocal search for the defect's structures."]}}